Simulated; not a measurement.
{"material": "amorphous SiO₂/largely crystalline HfO₂ with an oxide layer of 75% Sr and 25% Sn", "family": "dipole layers between amorphous silica and largely crystalline hafnia", "design": {"dopant": "Sr", "codopant": "Sn", "share": 25}, "added_cations_1e14_per_cm2": {"Sn": 1.81, "Sr": 5.44}, "method": "Learned potentials made this structure. NEP89 quenched the two films, and PET-MAD relaxed them, and then, with every mass set to 25 u, melted the middle of the stack at 5000 K, held it at 3200 K for 4.5 ps, cooled it to 1400 K in 9 ps and then to 100 K, and relaxed it. r²SCAN at 500 eV (PAW, Γ point, dipole correction) then relaxed it for up to 12 steps, towards 0.12 eV/Å. Atoms tagged 0 stayed where the potentials put them, and those tagged 2 moved as one body. The undoped stacks' and crystalline oxides' values were calculated beforehand in the DFT code, with the same PAW files. A threshold shift is the vacuum step of a blank, which is the same stack with a layer of HfO₂, less this stack's.", "check_against_measurements": "This method missed its check: for six elements, differences between mean shifts were 0.32 V off, where 0.25 was allowed and predicting no change gives 0.44. That supports a large change's direction, and not its size. The other quantities are unchecked. No measured shift was compared for Sn. Measured with Sr alone, in other stacks: the most negative of five caps of unknown dose (Kirsch et al., Applied Physics Letters, 2008), whose shifts were 0.25 to 0.6 V in size (Sivasubramani et al., VLSI Symposium 2007).", "limits": "There is no silicon channel, gate metal or fixed charge, and the layer was put at the interface by hand. The potentials have no explicit long-range electrostatics. PET-MAD's energies favour large dipoles more than r²SCAN's do, so it probably exaggerates differences between layers. The slab's free faces can set its gap. The melt's height is fixed by an assumed volume for each oxide, which the added thickness mostly repeats.", "note": "This is one small glass. Its step scatters from glass to glass by 0.6 to 1.2 V, depending on the layer, so only the mean of many is a prediction. A state's shares are as the DFT code divides it among the atoms, and another division would give other shares.", "zero_of_the_shifts": "The blank only adds HfO₂ to HfO₂, which should shift nothing, yet its vacuum step lies 0.26 ± 0.05 V from that of the stack with no layer, for an unknown cause. So the zero of these shifts is unsure by about that much, and those from the blank were mostly more negative than the measured ones.", "threshold_shift_of_all_cells_V": {"mean": -0.89, "standard_error": 0.088, "cells": 121, "mean_from_the_stack_with_no_layer": -0.623}, "r2SCAN": {"vacuum_step_hafnia_less_silica_eV": 1.543, "slab_gap_eV": 1.69, "highest_filled_state_shares": {"O": 0.95, "Si": 0.0, "Hf": 0.05, "Sn": 0.0, "Sr": 0.0}, "lowest_empty_state_shares": {"O": 0.61, "Si": 0.06, "Hf": 0.0, "Sn": 0.3, "Sr": 0.03}, "threshold_shift_V": -3.471, "largest_force_left_eV_per_angstrom": 0.107, "dopants": {"Sn": {"effective_coordination_number": 4.18, "oxygen_bond_angstrom": 1.985, "share_of_its_oxygens_on_Si": 0.44, "share_of_its_oxygens_on_Hf": 0.33}, "Sr": {"effective_coordination_number": 4.34, "oxygen_bond_angstrom": 2.462, "share_of_its_oxygens_on_Si": 0.25, "share_of_its_oxygens_on_Hf": 0.65}}, "Si_O_Si_bridges": 45, "oxygens_on_one_Si": 6, "O_O_bonds": 0}, "structure_from_the_learned_potentials": {"cell_angstrom": [10.5, 10.5, 29.0], "elements": "O O O O Si O O Si Si Si O O Si O O O O Si Si O O O O O Si Si O Si O O O O O Si Si Si O Si Si Si Si O O O O O O Si O O O O O O O O O O Si Si Si O O Si O O Si O O O Si O O O O O Hf O O Hf O O O O Hf O O O O O O O Hf O Hf O Hf O O Hf O O Hf Hf Hf Hf O Hf Hf O O Hf O O Hf O O O O O O Hf Hf O Hf O O O O O Hf Hf Hf O O Hf O Hf O O Hf O O O Sn Sr O O O O O Sr O O Sr Sn O O Sr O Sr Sr", "tags": "101101000001100010010001011001010111111110001101100101011110111010010001211112222122122111112211122211121112211212122121211121121212222212211222111111111111111111", "positions_angstrom": [[2.617, 7.076, 9.939], [8.428, 9.501, 7.293], [1.222, 2.499, 9.511], [1.16, 5.834, 13.054], [6.46, 1.243, 5.817], [9.21, 4.996, 12.244], [7.334, 5.438, 5.534], [0.918, 10.482, 6.331], [5.293, 10.36, 8.062], [8.407, 6.592, 5.992], [3.147, 2.494, 5.9], [5.232, 3.14, 14.214], [6.637, 7.91, 10.808], [2.041, 4.934, 5.87], [6.105, 4.55, 7.784], [6.341, 0.931, 7.409], [5.104, 10.338, 9.641], [0.314, 2.493, 8.144], [7.405, 8.448, 7.989], [1.724, 9.993, 9.927], [0.814, 1.424, 7.053], [8.409, 8.034, 5.162], [5.873, 8.886, 7.6], [4.434, 5.062, 10.09], [0.693, 5.272, 6.738], [5.103, 10.192, 11.239], [5.275, 1.216, 11.752], [3.574, 0.929, 5.945], [9.287, 2.164, 8.537], [5.367, 2.802, 9.635], [3.861, 0.274, 7.421], [3.658, 9.677, 11.763], [2.281, 0.068, 5.433], [0.455, 9.432, 9.081], [0.273, 5.06, 11.955], [8.067, 6.056, 12.839], [7.84, 2.565, 14.345], [1.115, 6.666, 9.471], [8.982, 1.221, 9.827], [6.726, 3.448, 13.643], [2.117, 10.111, 11.477], [7.872, 6.982, 7.484], [10.147, 10.115, 5.382], [5.003, 0.852, 5.147], [6.256, 9.188, 11.764], [0.148, 7.941, 9.6], [0.218, 3.897, 7.402], [6.242, 2.214, 10.878], [0.953, 3.546, 11.997], [9.927, 5.966, 5.967], [1.153, 6.205, 7.965], [5.193, 7.519, 10.153], [7.592, 0.254, 5.156], [1.31, 9.091, 12.444], [3.555, 4.084, 7.91], [7.442, 1.315, 10.254], [3.75, 6.451, 12.19], [6.642, 3.324, 11.956], [0.835, 2.224, 11.066], [6.264, 4.364, 6.152], [4.003, 6.545, 10.576], [9.652, 10.297, 9.485], [0.552, 5.519, 10.435], [4.898, 4.13, 8.824], [9.814, 1.724, 11.146], [6.743, 2.852, 5.702], [3.355, 4.049, 6.285], [7.231, 6.631, 11.545], [0.94, 9.397, 7.535], [4.732, 4.597, 5.596], [8.635, 9.6, 5.684], [7.554, 8.446, 9.599], [4.603, 9.589, 22.038], [8.426, 9.605, 18.216], [3.203, 9.546, 18.214], [4.003, 4.534, 16.434], [9.747, 4.311, 18.414], [7.372, 0.842, 23.798], [2.074, 9.587, 21.832], [0.832, 2.589, 23.42], [7.371, 7.845, 23.809], [8.664, 7.16, 13.754], [7.371, 4.338, 23.804], [4.928, 4.343, 23.846], [4.478, 0.771, 18.434], [4.928, 7.837, 23.849], [4.607, 2.591, 22.033], [8.46, 7.857, 20.194], [5.963, 0.85, 19.857], [8.478, 4.308, 20.159], [3.256, 4.333, 20.084], [5.678, 6.201, 18.114], [6.076, 2.59, 23.426], [9.85, 9.588, 22.041], [4.514, 4.467, 18.438], [3.129, 6.256, 18.222], [7.065, 2.626, 19.698], [4.93, 0.842, 23.849], [7.323, 6.098, 21.848], [6.075, 9.589, 23.43], [5.972, 4.394, 19.918], [3.259, 7.866, 20.226], [9.751, 0.838, 18.388], [0.826, 6.09, 23.422], [1.815, 2.576, 19.644], [1.822, 9.611, 19.703], [8.482, 0.853, 20.164], [3.488, 7.839, 22.317], [6.071, 6.09, 23.43], [0.445, 6.052, 18.278], [0.722, 0.852, 19.91], [8.736, 7.841, 22.331], [2.255, 2.898, 14.699], [7.321, 9.591, 21.844], [7.083, 6.122, 19.745], [4.605, 6.091, 22.03], [10.184, 4.343, 23.851], [8.345, 2.536, 18.135], [2.125, 7.843, 23.796], [5.708, 9.544, 18.098], [9.852, 6.093, 22.036], [1.806, 6.092, 19.762], [7.114, 9.607, 19.714], [3.249, 0.864, 20.133], [3.491, 4.341, 22.314], [9.89, 7.677, 16.478], [5.648, 2.659, 18.095], [2.078, 2.592, 21.832], [5.936, 7.869, 20.031], [2.125, 4.336, 23.789], [4.502, 7.888, 18.621], [3.493, 0.84, 22.315], [8.739, 4.342, 22.329], [10.185, 0.841, 23.849], [9.854, 2.593, 22.037], [0.83, 9.587, 23.422], [0.74, 7.873, 19.952], [8.742, 0.841, 22.326], [2.125, 0.837, 23.786], [7.065, 5.074, 13.733], [9.763, 7.859, 18.452], [2.075, 6.096, 21.836], [10.182, 7.838, 23.853], [7.327, 2.595, 21.843], [3.79, 2.672, 15.911], [1.603, 5.765, 16.207], [0.416, 2.594, 18.091], [0.732, 4.288, 19.946], [4.603, 0.943, 16.287], [8.414, 6.11, 18.272], [0.486, 9.609, 18.112], [0.553, 9.436, 15.698], [9.613, 0.771, 16.318], [9.821, 4.557, 16.377], [10.25, 2.687, 15.121], [2.294, 7.481, 13.129], [1.896, 1.212, 11.794], [3.116, 2.494, 18.025], [8.079, 6.235, 15.919], [2.363, 7.776, 14.986], [3.446, 3.658, 12.761], [7.144, 1.193, 16.286]]}, "structure_after_r2SCAN": {"cell_angstrom": [10.5, 10.5, 29.0], "elements": "O O O O Si O O Si Si Si O O Si O O O O Si Si O O O O O Si Si O Si O O O O O Si Si Si O Si Si Si Si O O O O O O Si O O O O O O O O O O Si Si Si O O Si O O Si O O O Si O O O O O Hf O O Hf O O O O Hf O O O O O O O Hf O Hf O Hf O O Hf O O Hf Hf Hf Hf O Hf Hf O O Hf O O Hf O O O O O O Hf Hf O Hf O O O O O Hf Hf Hf O O Hf O Hf O O Hf O O O Sn Sr O O O O O Sr O O Sr Sn O O Sr O Sr Sr", "tags": "101101000001100010010001011001010111111110001101100101011110111010010001211112222122122111112211122211121112211212122121211121121212222212211222111111111111111111", "positions_angstrom": [[2.816, 7.248, 9.673], [8.428, 9.501, 7.293], [1.23, 2.529, 9.504], [1.326, 5.846, 13.175], [6.46, 1.243, 5.817], [9.414, 5.138, 12.114], [7.334, 5.438, 5.534], [0.918, 10.482, 6.331], [5.293, 10.36, 8.062], [8.407, 6.592, 5.992], [3.147, 2.494, 5.9], [5.478, 3.491, 14.251], [6.75, 8.007, 10.841], [2.041, 4.934, 5.87], [6.105, 4.55, 7.784], [6.341, 0.931, 7.409], [5.145, 10.399, 9.639], [0.314, 2.493, 8.144], [7.405, 8.448, 7.989], [1.812, 10.092, 9.846], [0.814, 1.424, 7.053], [8.409, 8.034, 5.162], [5.873, 8.886, 7.6], [4.458, 5.141, 10.027], [0.693, 5.272, 6.738], [5.171, 10.295, 11.249], [5.352, 1.308, 11.783], [3.574, 0.929, 5.945], [9.287, 2.164, 8.537], [5.434, 2.878, 9.703], [3.861, 0.274, 7.421], [3.721, 9.772, 11.739], [2.281, 0.068, 5.433], [0.509, 9.478, 9.102], [0.493, 5.137, 11.984], [8.354, 6.216, 12.828], [8.114, 2.805, 14.447], [1.288, 6.759, 9.438], [9.022, 1.261, 9.87], [6.996, 3.659, 13.716], [2.176, 10.152, 11.415], [7.872, 6.982, 7.484], [10.147, 10.115, 5.382], [5.003, 0.852, 5.147], [6.338, 9.299, 11.755], [0.252, 7.976, 9.611], [0.218, 3.897, 7.402], [6.342, 2.316, 10.954], [1.097, 3.595, 12.009], [9.927, 5.966, 5.967], [1.153, 6.205, 7.965], [5.342, 7.547, 10.176], [7.592, 0.254, 5.156], [1.339, 9.051, 12.236], [3.555, 4.084, 7.91], [7.483, 1.357, 10.283], [3.699, 6.574, 12.076], [6.842, 3.398, 12.011], [0.892, 2.279, 11.087], [6.264, 4.364, 6.152], [4.072, 6.643, 10.498], [9.708, 10.338, 9.52], [0.956, 5.633, 10.522], [4.898, 4.13, 8.824], [9.854, 1.825, 11.154], [6.743, 2.852, 5.702], [3.355, 4.049, 6.285], [7.433, 6.8, 11.594], [0.94, 9.397, 7.535], [4.732, 4.597, 5.596], [8.635, 9.6, 5.684], [7.62, 8.522, 9.579], [5.219, 10.206, 22.189], [8.96, 10.23, 18.327], [3.726, 10.123, 18.314], [4.442, 5.028, 16.565], [10.308, 4.929, 18.599], [7.988, 1.46, 23.949], [2.69, 10.204, 21.983], [1.448, 3.206, 23.572], [7.987, 8.462, 23.961], [9.096, 7.318, 13.637], [7.987, 4.955, 23.955], [5.544, 4.96, 23.998], [5.038, 1.372, 18.599], [5.544, 8.454, 24.0], [5.223, 3.208, 22.184], [9.059, 8.481, 20.322], [6.548, 1.453, 20.0], [9.055, 4.931, 20.281], [3.845, 4.923, 20.174], [6.241, 6.822, 18.237], [6.692, 3.207, 23.578], [10.466, 10.206, 22.192], [5.105, 5.115, 18.557], [3.687, 6.889, 18.348], [7.615, 3.237, 19.847], [5.545, 1.459, 24.0], [7.938, 6.715, 22.0], [6.691, 10.206, 23.581], [6.556, 5.03, 20.044], [3.85, 8.486, 20.369], [10.324, 1.464, 18.595], [1.442, 6.707, 23.574], [2.387, 3.178, 19.812], [2.414, 10.22, 19.897], [9.067, 1.456, 20.313], [4.104, 8.456, 22.469], [6.687, 6.707, 23.581], [0.994, 6.658, 18.467], [1.301, 1.475, 20.1], [9.351, 8.458, 22.482], [2.65, 3.192, 14.901], [7.937, 10.208, 21.996], [7.673, 6.747, 19.889], [5.221, 6.708, 22.181], [10.8, 4.96, 24.002], [8.863, 3.1, 18.257], [2.741, 8.46, 23.947], [6.274, 10.156, 18.238], [10.467, 6.71, 22.188], [2.391, 6.697, 19.931], [7.697, 10.214, 19.881], [3.839, 1.447, 20.289], [4.107, 4.958, 22.466], [10.612, 8.337, 16.597], [6.123, 3.272, 18.289], [2.694, 3.209, 21.983], [6.522, 8.478, 20.17], [2.741, 4.954, 23.94], [5.078, 8.501, 18.772], [4.109, 1.457, 22.466], [9.355, 4.959, 22.481], [10.8, 1.458, 24.001], [10.47, 3.21, 22.188], [1.446, 10.204, 23.573], [1.324, 8.472, 20.112], [9.358, 1.458, 22.478], [2.74, 1.454, 23.937], [7.379, 5.271, 13.734], [10.355, 8.473, 18.611], [2.691, 6.713, 21.987], [10.798, 8.455, 24.005], [7.943, 3.212, 21.994], [4.247, 3.148, 16.091], [2.144, 6.336, 16.438], [0.942, 3.22, 18.281], [1.31, 4.901, 20.114], [5.168, 1.468, 16.439], [8.974, 6.756, 18.374], [1.028, 10.23, 18.368], [1.517, 10.132, 16.096], [10.27, 1.292, 16.498], [10.39, 5.169, 16.528], [10.634, 3.225, 15.328], [2.31, 7.588, 13.144], [1.906, 1.222, 11.8], [3.574, 2.914, 18.116], [8.808, 6.886, 15.993], [2.771, 8.156, 14.865], [3.604, 3.898, 12.909], [7.735, 1.381, 16.508]]}, "run_times": ["melt and quench of 2 cells with the learned potential PET-MAD, 64 runs (162 atoms): 2,131 to 4,715 s each on 4 vCPUs (AMD EPYC, Intel Xeon).", "r²SCAN relaxation, 127 runs (162 atoms): 116 to 2,075 s each on 16 vCPUs (AMD EPYC, Intel Xeon).", "HSE06 single point, 3 runs (162 atoms): 518 to 958 s each on 16 vCPUs (AMD EPYC)."]}